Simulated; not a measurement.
{"formula": "NaLa2AgSe4", "space_group": "P2/m", "property": "band gap", "method": {"name": "HSE06, without phonons or spin–orbit coupling, but for the values that name the coupling", "program": "dft", "known_error": "In our tests on 80 compounds of Cu or Ag, HSE06 missed the measured gap by 0.35 eV on average, and was usually too narrow."}, "notes": ["Coordinates of k are in the reciprocal axes of the conventional cell."], "values": {"band_gap_eV": 2.45, "gap_type": "indirect", "valence_top_at": "zone-boundary point k = (0, 0, 0.5)", "conduction_bottom_at": "Γ", "least_direct_gap_eV": 2.78, "least_direct_gap_at": "Γ", "band_gap_with_spin_orbit_eV": 2.43}, "structure": {"cell": {"a": 6.992, "b": 4.355, "c": 7.549, "beta": 111.56}, "sites": [["Na", "1a", 0, 0, 0], ["Ag", "1f", 0, 0.5, 0.5], ["La", "1e", 0.5, 0.5, 0], ["La", "1g", 0.5, 0, 0.5], ["Se", "2m", 0.245, 0, 0.7455], ["Se", "2n", 0.2503, 0.5, 0.2492]], "relaxed_in": "r²SCAN+rVV10", "starting_structure": "a calculated one from the Alexandria database"}, "ground_state": {"method": "r²SCAN+rVV10", "program": "dft", "energy_above_hull_meV_per_atom": 56, "band_gap_eV": 2.01, "magnetic_order": "none"}, "notes_on_the_results": {"notes": ["The gap with spin–orbit coupling is HSE06's, less the 0.02 eV that the coupling takes from the gap in r²SCAN on this structure."]}, "run_times": {"this_property": ["HSE06 single point with band energies (8 atoms, 48 k-points, bands at 9 k-points): 35 s on 16 vCPUs (Intel Xeon).", "r²SCAN single point, 2 runs (8 atoms): 11 s (48 k-points) and 15 s (180 k-points) on 4 vCPUs (Intel Xeon).", "r²SCAN single point with band energies, 5 runs (8 atoms, 48 k-points): from 9 s (bands at 17 k-points) to 21 s (bands at 109 k-points) on 4 vCPUs (Intel Xeon), summing to 73 s.", "r²SCAN+SOC single point with band energies (8 atoms, 48 k-points, with a search for the band edges over many further k-points): 10 s on 16 vCPUs (Intel Xeon).", "Together these used 19 vCPU-minutes.", "Of these, the runs added for a study of the band edges with spin–orbit coupling (methods run: r²SCAN, r²SCAN+SOC) used 9.3 vCPU-minutes.", "A calculation may also rest on runs that weren't added for it."]}}